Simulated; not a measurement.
{"formula": "Ba3MgNp2O9", "space_group": "C2", "property": "magnetic ground state among collinear orders", "method": {"name": "r²SCAN+U (U = 1 eV on Np)", "program": "dft", "known_error": "Our tests don't give its error for the magnetic order of a compound of Np or Pu, and it can choose the wrong order, or give one to a crystal that really has none."}, "notes": ["The moments are spins alone, and a site's is that within a sphere whose radius is about 0.4 of its atom's shortest bond.", "A label such as O5 counts that element's sites, in the structure's order.", "The values with spin–orbit coupling rest on a further run, with no atom moved and the spins started along c. All the others leave it out. A small change in an actinide's spin doesn't show that the coupling matters little.", "The moments on neptunium are the spins alone, without the orbital moment, which opposes the spin and is usually as large or larger. The real moments on neptunium, and their order, may be quite different, or they may vanish.", "With spin–orbit coupling a gap in r²SCAN+U is usually too narrow, so it needn't be nearer the real one than the gap without."], "caution": "Some of these results are doubtful; see the notes after them.", "values": {"magnetic_order": "antiferromagnetic", "kind_of_order_is_decided_in_this_method": true, "net_moment_μB_per_formula_unit": 0.0, "site_moments_μB": {"Np": [1.77, -1.77], "O5": [0.05, -0.05], "O3": [0.07, -0.07], "O4": [0.05, -0.05]}, "with_spin_orbit": {"sizes_of_spin_moments_μB": {"Np": 1.64}}, "without_it_on_the_same_k_points": {"sizes_of_spin_moments_μB": {"Np": 1.77}}, "list_of_orders": [{"order": "the ground state's order (spins opposed in 1/3 of the Np–Np pairs at 4.36 Å, 1/3 at 5.91 Å, all at 6.01 Å and none at 6.03 Å)", "energy_meV_per_magnetic_atom": -3.7}, {"order": "spins opposed in 1/3 of the Np–Np pairs at 4.36 Å, 2/3 at 5.91 Å, all at 6.01 Å and none at 6.03 Å", "energy_meV_per_magnetic_atom": -3.6}, {"order": "spins opposed in none of the Np–Np pairs at 4.36 Å, all at 5.91 Å, none at 6.01 Å and none at 6.03 Å", "energy_meV_per_magnetic_atom": 0.0}, {"order": "parallel spins", "energy_meV_per_magnetic_atom": 0}, {"order": "spins opposed in all of the Np–Np pairs at 4.36 Å, all at 5.91 Å, none at 6.01 Å and none at 6.03 Å", "energy_meV_per_magnetic_atom": 0.3}]}, "structure": {"cell": {"a": 10.405, "b": 6.033, "c": 7.409, "beta": 90.03}, "sites": [["Ba", "2a", 0, 0, 0], ["Ba", "4c", 0.1677, 0.5037, 0.3467], ["Mg", "2b", 0, 0.0034, 0.5], ["Np", "4c", 0.1664, 0.5008, 0.8225], ["O", "2a", 0, 0.4774, 0], ["O", "4c", 0.0827, 0.7662, 0.6728], ["O", "4c", 0.085, 0.2655, 0.6591], ["O", "4c", 0.167, 0.0138, 0.3335], ["O", "4c", 0.2486, 0.7263, 0.0113]], "relaxed_in": "r²SCAN+U (U = 1 eV on Np)", "starting_structure": "a calculated one from the Alexandria database"}, "ground_state": {"method": "r²SCAN+U", "program": "dft", "energy_above_hull_meV_per_atom": 37}, "notes_on_the_results": {"notes": ["By their coarse meshes of k-points, the list's energies can be several meV off.", "The crystal's relaxation began in space group P-3m1 with 15 atoms in the primitive cell, and didn't keep that symmetry.", "Spins are opposed in 1/3 of the Np–Np pairs at 4.36 Å and in 1/3 at 5.91 Å. The spins form alternating (102) layers, 1.7 Å apart. The pairs that O bridges at over 140° are Np–O–Np at 4.36 Å (172 to 173°), 1/3 opposed.", "This is the lowest state found from ten collinear starts. The list's distances and energies, per Np, are from rougher runs with fewer k-points, on the structure relaxed from parallel spins. With the full k-points, and relaxed only where that promised a gain, this state lies 3.8 meV per Np below parallel spins. Relaxing this order promised next to no gain, so its structure is the one to which the parallel start relaxed. The list leaves out further states, from +0.3 up.", "The electrons with a U may settle in several states, and this is the lowest that a search found in this cell. The orbitals with a U have less symmetry than the starting structure, and the atoms were free to follow. An order of f orbitals can distort a crystal far more here than it really does. A run that starts from free atoms' orbitals, with high parallel spins, ends instead in a metal. That lies 47 meV per atom above the lowest state that a search of the orbitals finds, with both on a starting guess that a learned potential had relaxed and DFT hadn't."]}}